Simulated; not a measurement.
{"formula": "BaAg2S2", "space_group": "P-3m1", "property": "point defect", "of": {"defect": "La on Ba's site"}, "method": {"name": "DD-RSH-CAM supercell at one k-point, with the atoms held where r²SCAN left them after a search in PBEsol, and corrected for its size", "program": "VASP 6.6.1, with our DFT code for the band gap and the permittivities, and pydefect 0.10.1 for the correction", "known_error": "Seventeen donors' levels were 0.19 eV from measured ones on average, but the six deeper than 0.1 eV were 0.4 off and the worst 1.7."}, "notes": ["Charges from +1 to −1 were calculated, in a supercell of 50 atoms whose images lie 10.5 Å apart. There, at one mean-value k-point, away from Γ, VASP relaxed ten defect structures with PBEsol, and then, with r²SCAN, the best at each charge that the defect held. A relaxation stops, often at its first step in the second functional, once it is predicted to gain under 4 meV more in the first or 8 meV in the second, and that gain is counted. One that runs out of steps may have up to 50 meV left. The size correction (after Kumagai and Oba) uses a static permittivity of 13.4 to 15.9 by axis.", "Only the nearest neighbours are listed, so longer bonds may be left out.", "A shallow level's depth isn't the hybrid's own, since the model takes its mass and permittivity from the study in r²SCAN.", "The remaining notes are on the crystal's structure and ground state.", "A real form can lie above another if it is made at high pressure or temperature. DFT can also misrank two forms, as r²SCAN puts rutile above anatase, and hcp Co above bcc.", "r²SCAN puts Cu's and Ag's filled d levels too high, so such a compound's gap is typically 0.6 to 1.1 eV too narrow, and can close."], "caution": "Some of these results are doubtful; see the notes after them.", "structure": {"cell": {"a": 4.385, "c": 7.241}, "sites": [["Ag", "2d", "1/3", "2/3", 0.3764], ["Ba", "1a", 0, 0, 0], ["S", "2d", "1/3", "2/3", 0.7441]], "relaxed_in": "r²SCAN", "starting_structure": "a measured one from the Crystallography Open Database"}, "values": {"host_band_gap_eV": 2.41, "stable_charges": [1, 0], "transition_levels": [{"charges": "+1/0", "above_valence_band_eV": 2.4, "below_conduction_band_eV": 0.01, "kind": "shallow donor"}]}, "ground_state": {"method": "r²SCAN", "program": "our DFT code", "energy_above_hull_meV_per_atom": 26, "magnetic_order": "none"}, "notes_on_the_results": {"notes": ["VASP then ran DD-RSH-CAM on two of the defect's structures and on the perfect cell, with the atoms held. Those are the states that were stable in r²SCAN or might become so, with any other spin that lay lowest in PBEsol but that neither of the two could hold, and the hybrid hasn't tested any other charge. The valence-band top is the perfect cell's highest level, moved by r²SCAN's step from its k-point to the true top, and the gap of 2.4 eV is DD-RSH-CAM's by our DFT code. DD-RSH-CAM's share of exact exchange falls from 100% at short range to 16% at long range, which is the inverse of the crystal's electronic permittivity, and is half way between at 0.4 Å.", "As the Fermi level rises through the gap, the defect's charge goes from +1 to 0. (+1/0) is shallow: no deeper state of its electron was found, and a hydrogen-like model with a calculated band mass of 0.22 free-electron masses binds it by roughly 0.013 eV. No negative state was found to be stable in the gap.", "Counting from the valence-band top, the study from r²SCAN's energies, in HSE06's gap of 2.0 eV, has (+1/0) shallow, about 0.013 eV from the conduction-band bottom by a hydrogen-like model.", "At a charge of +1, it has 6 S at 2.94 to 2.99 Å and 6 Ag at 3.71 Å, where Ba had 6 S at 3.14 Å and 6 Ag at 3.72 Å.", "In DD-RSH-CAM some of the charge is in a band at a charge of 0, so that state is left out.", "Where La has a partly filled d or f shell, its levels are less sure, since its structures and spins come from semilocal functionals, and a hybrid too can misplace such a shell. At a charge of −1 the extra electrons spread widely from each of the search's usual starting structures that settled in PBEsol, whose conduction band lies too low. So four distorted starting structures were relaxed again at a k-point where that band lies 0.68 eV higher. None gave a settled structure with those electrons localised in the gap. A DX centre isn't ruled out.", "These further numbers aren't settled. A state at a charge of 0 isn't counted, since some of the charge is in a band. If it is counted, then by DD-RSH-CAM's own states, at +1 and 0, (+1/0) lies 0.38 eV inside the conduction band. The energy of so spread an electron depends on the cell. At its one k-point, the perfect crystal's lowest empty level lies 0.82 eV above the conduction-band bottom, and the electron gains up to 0.26 eV by exchange with itself.", "The remaining notes are on the crystal's structure and ground state.", "The crystal lies 26 meV per atom above another structure of this formula, one from our own calculations in space group R-3."]}, "run_times": {"this_property": ["Our DFT code, r²SCAN DFPT permittivity and Born charges with their ground state (5 atoms, 240 k-points, further k-points of its own for the field's response): 22 s on 16 vCPUs (AMD EPYC).", "Our DFT code, RPA@r²SCAN dielectric matrix at one q-point with its ground state (5 atoms, 9 k-points, 1,082 empty bands, 150 eV screening cutoff): 19 s on 16 vCPUs (Intel Xeon).", "Our DFT code, DD-RSH-CAM single point (5 atoms, 144 k-points): 12 s on 16 vCPUs (AMD EPYC).", "Our DFT code, r²SCAN single point (5 atoms, 108 k-points): 7 s on 4 vCPUs (Intel Xeon).", "Our DFT code, HSE06 single point (5 atoms, 144 k-points): 25 s on 16 vCPUs (Intel Xeon).", "Our DFT code, r²SCAN single point with band energies (5 atoms, 196 k-points, bands at 4 k-points): 9 s on 4 vCPUs (Intel Xeon).", "Our DFT code, r²SCAN DFPT Γ-point phonons, permittivity and Born charges with their ground state (5 atoms, 240 k-points, further k-points of its own for the field's response): 23 s on 16 vCPUs (AMD EPYC).", "pydefect, finite-size charge corrections, 10 runs: 2 to 4 s each on 4 vCPUs, summing to 27 s.", "Its runs, timed or not, include those on the perfect crystal, and the semilocal search for the defect's structures."]}}